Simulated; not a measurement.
{"material": "amorphous SiO₂/largely crystalline HfO₂ with an oxide layer of Tc, at 10.9×10¹⁴ cations/cm²", "family": "thinner and thicker dipole layers between amorphous silica and largely crystalline hafnia", "design": {"dopant": "Tc", "codopant": null, "share": 50, "cations": 12}, "added_cations_1e14_per_cm2": {"Tc": 10.88}, "method": "Learned potentials made this structure. NEP89 quenched the two films, and PET-MAD relaxed them, and then, with every mass set to 25 u, melted the middle of the stack at 5000 K, held it at 3200 K for 4.5 ps, cooled it to 1400 K in 9 ps and then to 100 K, and relaxed it. r²SCAN at 500 eV (PAW, Γ point, dipole correction) then relaxed it for up to 12 steps, towards 0.12 eV/Å. Atoms tagged 0 stayed where the potentials put them, and those tagged 2 moved as one body. The undoped stacks' and crystalline oxides' values were calculated beforehand in the DFT code, with the same PAW files. A threshold shift is the vacuum step of a blank, which is the same stack with a layer of HfO₂, less this stack's. In trials with Tc alone, at eight cations a cell, no chain of bonds joined the silica to the hafnia in 8 of 11 cells. The shift of such a cell is that of two separate faces with the oxide between them, and not of a bonded gate stack. The blank's layer has as many cations as this one. What HSE06 adds to the blank is taken from a blank with eight. No cell was tested for whether bonds still join the silica to the hafnia.", "check_against_measurements": "At this dose the method failed its check. With La, Al and Y, mean shifts from the blank were 0.37 V off, where predicting no shift gives 0.29, though the three came out in the measured order. From the stack with no layer, which wasn't the check's zero, they were 0.20 V off. The measured values were interpolated or scaled from other doses, and the other elements and quantities are unchecked at this one. No measured shift was compared for Tc.", "limits": "There is no silicon channel, gate metal or fixed charge, and the layer was put at the interface by hand. The potentials have no explicit long-range electrostatics. PET-MAD's energies favour large dipoles more than r²SCAN's do, so it probably exaggerates differences between layers. The slab's free faces can set its gap. The melt's height is fixed by an assumed volume for each oxide, which the added thickness mostly repeats.", "note": "This is one small glass. Its step scatters from glass to glass by 0.6 to 1.2 V, depending on the layer, so only the mean of many is a prediction. A state's shares are as the DFT code divides it among the atoms, and another division would give other shares.", "zero_of_the_shifts": "The blank only adds HfO₂ to HfO₂, which should shift nothing, yet its vacuum step lies 0.41 ± 0.05 V from that of the stack with no layer, for an unknown cause. So the zero of these shifts is unsure by about that much, and those from the blank were mostly more negative than the measured ones.", "left_out_of_the_mean_because": "the gap was under 0.2 eV", "r2SCAN": {"vacuum_step_hafnia_less_silica_eV": -2.08, "slab_gap_eV": 0.01, "highest_filled_state_shares": {"O": 0.41, "Si": 0.0, "Hf": 0.04, "Tc": 0.55}, "lowest_empty_state_shares": {"O": 0.95, "Si": 0.04, "Hf": 0.0, "Tc": 0.01}, "threshold_shift_V": 1.011, "largest_force_left_eV_per_angstrom": 0.28, "dopants": {"Tc": {"effective_coordination_number": 3.95, "oxygen_bond_angstrom": 1.728, "share_of_its_oxygens_on_Si": 0.12, "share_of_its_oxygens_on_Hf": 0.4}}, "Si_O_Si_bridges": 45, "oxygens_on_one_Si": 7, "O_O_bonds": 0}, "structure_from_the_learned_potentials": {"cell_angstrom": [10.5, 10.5, 35.0], "elements": "O O Si O Si O Si O O O O Si O Si O O Si O O O O O O Si O O O O Si O O O Si Si Si O O Si O O Si O Si O O Si Si O O Si O Si Si O Si Si O O O O O O O O O O O Si O O Si Si O O Hf Hf O O O Hf Hf O O O O Hf Hf O Hf O Hf Hf O O O O O O O Hf Hf O O O O O O O O O Hf Hf O O O Hf Hf O O Hf O Hf O O O O Hf O Hf Hf O Hf Hf O O O O O Hf O Hf O O O O O Tc Tc O O O Tc O O O O O Tc Tc O O O O O Tc Tc O Tc O Tc Tc O O O O O O O Tc O O O O O O O O O O Tc O O O O O O O O", "tags": "000011001110110101010000001100001000010110110011101011110100011001001010111221221112122122212111212211112111122112121222212221112221122212121221111111111111111111111111111111111111111111111111111111", "positions_angstrom": [[2.664, 7.051, 7.304], [5.564, 3.476, 7.775], [6.219, 0.589, 6.805], [2.446, 10.055, 8.715], [4.232, 4.007, 11.643], [8.258, 10.121, 9.994], [6.163, 3.412, 6.275], [1.375, 8.033, 5.271], [8.094, 9.293, 12.252], [6.871, 6.666, 9.96], [5.132, 0.072, 16.137], [8.824, 4.387, 7.093], [5.164, 5.362, 11.666], [6.212, 2.143, 13.166], [7.292, 1.156, 7.917], [0.744, 5.68, 11.056], [5.41, 6.345, 5.781], [3.976, 7.067, 9.682], [6.736, 7.254, 5.472], [0.137, 10.023, 9.989], [0.376, 8.959, 7.523], [8.032, 5.595, 7.773], [9.531, 3.603, 8.333], [0.558, 3.048, 8.355], [3.46, 4.846, 8.354], [6.916, 9.828, 6.071], [4.941, 3.079, 12.775], [6.045, 0.99, 10.279], [0.179, 8.973, 5.924], [4.008, 6.889, 5.087], [3.392, 2.081, 8.376], [5.607, 4.732, 5.458], [1.053, 4.099, 11.191], [7.649, 8.38, 6.263], [3.836, 6.4, 8.231], [9.908, 4.815, 5.952], [5.872, 1.86, 5.808], [9.41, 9.642, 11.145], [5.21, 6.528, 7.38], [1.372, 7.788, 9.638], [8.552, 3.225, 11.484], [7.77, 8.082, 7.873], [6.698, 5.816, 11.34], [9.484, 6.753, 9.434], [9.162, 8.438, 5.625], [3.307, 0.58, 7.753], [8.01, 6.803, 8.817], [7.193, 6.74, 12.586], [9.968, 0.363, 12.18], [0.934, 4.253, 5.847], [2.585, 4.07, 11.855], [4.21, 3.451, 8.639], [7.533, 0.984, 9.55], [6.318, 2.248, 14.82], [1.075, 9.24, 8.964], [7.059, 8.318, 12.921], [0.987, 2.714, 5.225], [4.548, 3.364, 10.206], [1.383, 4.032, 7.376], [1.86, 5.415, 5.214], [4.829, 0.07, 7.501], [1.178, 3.206, 9.829], [8.352, 2.224, 10.218], [2.594, 0.757, 6.298], [7.766, 3.491, 6.293], [10.146, 3.481, 11.851], [0.278, 0.039, 5.418], [2.464, 6.873, 5.684], [5.884, 0.636, 12.778], [0.528, 1.597, 7.607], [0.186, 7.07, 10.465], [1.073, 1.298, 6.077], [5.763, 2.753, 23.2], [2.894, 0.533, 22.576], [3.867, 4.967, 25.721], [2.471, 8.696, 29.492], [1.0, 8.699, 28.098], [3.682, 0.868, 18.347], [8.971, 8.707, 27.891], [2.472, 1.694, 29.491], [9.262, 8.688, 25.7], [1.973, 7.865, 21.929], [4.855, 6.844, 26.19], [1.325, 10.447, 29.913], [10.261, 6.922, 26.235], [2.472, 5.192, 29.489], [10.388, 3.445, 28.376], [0.025, 8.582, 24.236], [7.725, 5.198, 29.476], [3.77, 6.945, 29.862], [5.134, 6.946, 28.386], [7.528, 3.641, 23.6], [3.768, 10.445, 29.867], [1.962, 10.153, 20.065], [0.278, 7.532, 19.165], [5.586, 8.412, 24.414], [8.971, 1.696, 27.894], [10.126, 10.407, 26.319], [1.003, 5.195, 28.093], [5.132, 10.446, 28.389], [1.654, 9.066, 23.394], [2.653, 10.149, 24.904], [1.016, 5.358, 23.39], [4.078, 5.207, 23.807], [3.717, 8.7, 27.906], [9.264, 2.437, 23.587], [2.8, 7.621, 24.432], [10.036, 3.447, 26.183], [10.368, 2.277, 21.032], [6.247, 8.698, 28.093], [5.136, 3.445, 28.386], [7.087, 9.56, 23.31], [8.102, 10.313, 24.853], [6.249, 1.694, 28.099], [4.169, 4.246, 18.711], [10.39, 6.947, 28.375], [3.906, 8.844, 25.709], [9.022, 6.95, 29.844], [6.579, 10.444, 29.911], [7.724, 8.698, 29.478], [8.975, 5.198, 27.891], [0.145, 5.187, 25.354], [1.324, 3.446, 29.913], [9.02, 10.449, 29.854], [3.721, 1.693, 27.905], [10.265, 5.294, 20.881], [9.268, 1.634, 25.615], [7.079, 4.418, 19.046], [7.726, 1.695, 29.482], [10.386, 10.449, 28.379], [3.769, 3.442, 29.862], [2.746, 6.241, 22.778], [4.798, 1.4, 21.945], [6.249, 5.198, 28.092], [6.58, 3.45, 29.907], [1.327, 6.944, 29.907], [7.925, 7.78, 24.11], [9.02, 3.448, 29.847], [10.313, 3.994, 22.426], [3.721, 5.192, 27.906], [5.497, 1.7, 25.25], [1.003, 1.698, 28.097], [6.581, 6.948, 29.906], [5.101, 10.462, 26.21], [1.815, 1.435, 13.437], [3.555, 2.246, 24.587], [5.361, 1.728, 16.269], [6.897, 7.511, 16.125], [8.173, 3.544, 21.517], [3.574, 10.473, 11.325], [5.533, 8.714, 12.431], [9.77, 6.958, 20.371], [0.837, 1.552, 24.972], [5.017, 3.422, 26.232], [1.548, 3.524, 19.016], [8.094, 0.446, 22.018], [7.785, 4.62, 11.175], [9.749, 0.701, 21.42], [5.188, 10.092, 11.229], [7.517, 7.246, 26.486], [7.109, 8.455, 14.563], [3.462, 2.534, 20.867], [1.564, 2.898, 22.836], [6.629, 5.267, 24.71], [2.976, 3.874, 19.814], [6.566, 6.945, 25.114], [6.229, 2.133, 17.687], [2.128, 1.569, 23.86], [5.456, 6.65, 16.09], [0.411, 0.541, 13.723], [6.056, 6.948, 21.161], [6.881, 8.559, 17.445], [2.72, 5.217, 20.918], [5.607, 6.666, 19.58], [3.719, 8.602, 18.607], [8.16, 6.421, 16.328], [10.052, 8.122, 11.512], [4.559, 7.165, 21.98], [3.513, 10.06, 19.41], [3.891, 2.526, 16.212], [8.596, 2.126, 19.152], [6.073, 2.095, 20.487], [5.32, 9.104, 9.869], [9.967, 1.349, 14.862], [5.547, 0.311, 23.522], [9.692, 8.046, 21.669], [4.737, 10.245, 20.745], [0.395, 0.168, 22.633], [6.738, 5.584, 21.962], [7.438, 3.055, 19.927], [1.992, 4.659, 25.701], [6.878, 8.48, 21.537], [0.829, 9.526, 14.322], [9.865, 10.278, 20.052], [8.178, 6.837, 19.779], [9.139, 4.928, 23.84], [7.698, 2.616, 12.73], [7.368, 2.452, 25.298]]}, "structure_after_r2SCAN": {"cell_angstrom": [10.5, 10.5, 35.0], "elements": "O O Si O Si O Si O O O O Si O Si O O Si O O O O O O Si O O O O Si O O O Si Si Si O O Si O O Si O Si O O Si Si O O Si O Si Si O Si Si O O O O O O O O O O O Si O O Si Si O O Hf Hf O O O Hf Hf O O O O Hf Hf O Hf O Hf Hf O O O O O O O Hf Hf O O O O O O O O O Hf Hf O O O Hf Hf O O Hf O Hf O O O O Hf O Hf Hf O Hf Hf O O O O O Hf O Hf O O O O O Tc Tc O O O Tc O O O O O Tc Tc O O O O O Tc Tc O Tc O Tc Tc O O O O O O O Tc O O O O O O O O O O Tc O O O O O O O O", "tags": "000011001110110101010000001100001000010110110011101011110100011001001010111221221112122122212111212211112111122112121222212221112221122212121221111111111111111111111111111111111111111111111111111111", "positions_angstrom": [[2.664, 7.051, 7.304], [5.564, 3.476, 7.775], [6.219, 0.589, 6.805], [2.446, 10.055, 8.715], [4.216, 3.99, 11.637], [8.363, 10.152, 9.903], [6.163, 3.412, 6.275], [1.375, 8.033, 5.271], [7.93, 9.216, 12.027], [6.835, 6.621, 9.94], [4.75, -0.158, 15.612], [8.824, 4.387, 7.093], [5.138, 5.35, 11.641], [6.199, 2.13, 13.164], [7.292, 1.156, 7.917], [0.718, 5.658, 11.052], [5.41, 6.345, 5.781], [3.909, 7.119, 9.669], [6.736, 7.254, 5.472], [0.151, 9.967, 10.006], [0.376, 8.959, 7.523], [8.032, 5.595, 7.773], [9.531, 3.603, 8.333], [0.558, 3.048, 8.355], [3.46, 4.846, 8.354], [6.916, 9.828, 6.071], [4.94, 3.069, 12.768], [6.126, 0.988, 10.329], [0.179, 8.973, 5.924], [4.008, 6.889, 5.087], [3.392, 2.081, 8.376], [5.607, 4.732, 5.458], [1.042, 4.08, 11.205], [7.649, 8.38, 6.263], [3.836, 6.4, 8.231], [9.908, 4.815, 5.952], [5.872, 1.86, 5.808], [9.381, 9.602, 11.146], [5.21, 6.528, 7.38], [1.387, 7.784, 9.68], [8.552, 3.212, 11.509], [7.77, 8.082, 7.873], [6.68, 5.773, 11.324], [9.452, 6.816, 9.479], [9.162, 8.438, 5.625], [3.307, 0.58, 7.753], [7.992, 6.802, 8.814], [7.178, 6.676, 12.583], [9.849, 0.298, 12.227], [0.934, 4.253, 5.847], [2.577, 4.062, 11.853], [4.21, 3.451, 8.639], [7.566, 1.013, 9.535], [6.166, 2.169, 14.857], [1.102, 9.214, 8.939], [7.025, 8.248, 12.89], [0.987, 2.714, 5.225], [4.545, 3.348, 10.205], [1.383, 4.032, 7.376], [1.86, 5.415, 5.214], [4.829, 0.07, 7.501], [1.162, 3.2, 9.836], [8.4, 2.222, 10.231], [2.594, 0.757, 6.298], [7.766, 3.491, 6.293], [10.141, 3.469, 11.883], [0.278, 0.039, 5.418], [2.464, 6.873, 5.684], [5.893, 0.61, 12.817], [0.528, 1.597, 7.607], [0.174, 7.064, 10.505], [1.073, 1.298, 6.077], [4.747, 1.909, 22.808], [1.912, -0.302, 22.039], [2.842, 4.077, 25.25], [1.4, 7.786, 29.013], [-0.07, 7.789, 27.62], [2.797, 0.297, 17.677], [7.901, 7.797, 27.412], [1.402, 0.784, 29.012], [8.102, 7.752, 25.241], [0.685, 6.88, 21.458], [3.795, 5.993, 25.693], [0.254, 9.537, 29.434], [9.206, 6.038, 25.766], [1.401, 4.282, 29.01], [9.318, 2.535, 27.897], [-1.122, 7.676, 23.762], [6.655, 4.287, 28.997], [2.699, 6.034, 29.383], [4.064, 6.036, 27.907], [6.545, 2.686, 23.245], [2.698, 9.535, 29.388], [1.334, 9.129, 19.315], [-0.608, 6.805, 18.873], [4.457, 7.527, 23.824], [7.901, 0.786, 27.415], [9.03, 9.461, 25.843], [-0.067, 4.284, 27.614], [4.062, 9.536, 27.91], [0.484, 8.123, 22.91], [1.583, 9.257, 24.327], [-0.026, 4.446, 23.012], [3.049, 4.4, 23.33], [2.647, 7.79, 27.427], [8.255, 1.531, 23.16], [1.7, 6.734, 23.907], [9.025, 2.502, 25.732], [9.371, 1.486, 20.614], [5.176, 7.787, 27.614], [4.065, 2.535, 27.907], [6.03, 8.685, 22.766], [7.015, 9.404, 24.337], [5.179, 0.784, 27.62], [3.094, 3.536, 18.405], [9.32, 6.036, 27.896], [2.844, 7.95, 25.175], [7.952, 6.039, 29.365], [5.508, 9.534, 29.432], [6.654, 7.787, 28.999], [7.904, 4.288, 27.412], [-0.89, 4.273, 24.965], [0.254, 2.536, 29.434], [7.95, 9.539, 29.375], [2.65, 0.783, 27.426], [9.097, 4.63, 20.58], [8.248, 0.696, 25.161], [6.656, 3.683, 18.617], [6.656, 0.785, 29.003], [9.316, 9.539, 27.9], [2.699, 2.532, 29.383], [1.647, 5.339, 22.29], [3.736, 0.674, 21.479], [5.179, 4.287, 27.613], [5.509, 2.54, 29.428], [0.257, 6.033, 29.428], [6.807, 6.878, 23.551], [7.949, 2.538, 29.368], [9.259, 3.194, 21.986], [2.65, 4.282, 27.427], [4.463, 0.788, 24.79], [-0.068, 0.787, 27.618], [5.51, 6.038, 29.427], [4.022, 9.543, 25.703], [1.69, 1.481, 13.39], [2.531, 1.336, 24.074], [4.924, 1.464, 15.969], [6.927, 7.586, 16.073], [7.135, 2.73, 21.166], [3.682, 10.426, 11.245], [5.476, 8.665, 12.516], [8.752, 6.307, 19.985], [-0.174, 0.614, 24.505], [3.966, 2.509, 25.746], [0.504, 2.655, 18.302], [7.142, -0.481, 21.463], [7.764, 4.582, 11.161], [8.783, -0.132, 20.878], [5.293, 10.043, 11.262], [6.395, 6.452, 25.908], [7.278, 8.471, 14.498], [2.247, 1.543, 20.254], [0.516, 2.005, 22.413], [5.585, 4.338, 24.216], [1.805, 2.959, 19.297], [5.448, 6.03, 24.514], [5.434, 1.684, 17.606], [1.097, 0.645, 23.37], [5.478, 6.755, 15.957], [0.301, 0.596, 13.756], [4.874, 6.13, 20.482], [6.848, 8.711, 17.333], [1.358, 4.126, 20.545], [4.732, 5.856, 18.845], [3.406, 8.096, 17.84], [8.158, 6.486, 16.381], [10.071, 8.125, 11.568], [3.262, 6.208, 21.116], [2.868, 9.439, 18.687], [3.478, 2.244, 15.686], [7.445, 1.03, 19.085], [4.84, 1.894, 20.158], [5.545, 9.075, 9.915], [9.854, 1.466, 14.845], [4.539, -0.522, 22.971], [8.479, 7.473, 21.211], [4.01, 9.767, 20.094], [-0.595, -0.652, 22.139], [5.606, 4.825, 21.291], [6.427, 2.308, 19.53], [0.981, 3.756, 25.242], [5.632, 7.653, 20.966], [0.738, 9.632, 14.457], [9.135, 9.504, 19.519], [7.271, 6.192, 19.19], [8.106, 4.028, 23.46], [7.689, 2.612, 12.766], [6.341, 1.502, 24.9]]}, "run_times": ["melt and quench of 2 cells with the learned potential PET-MAD, 64 runs (198 atoms): 2,517 to 8,341 s each on 4 vCPUs (AMD EPYC, Intel Xeon).", "r²SCAN relaxation, 91 runs (198 atoms): 390 to 1,770 s each on 16 vCPUs (AMD EPYC, Intel Xeon).", "HSE06 single point (198 atoms): 1,706 s on 16 vCPUs (AMD EPYC).", "r²SCAN relaxation, 2 runs (198 atoms): 1,779 to 1,845 s each on 16 vCPUs (AMD EPYC, Intel Xeon)."]}